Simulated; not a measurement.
{"material": "amorphous Si₀.₇Sr₀.₃O₁.₇ on GaN", "family": "amorphous insulators on GaN and silicon carbide", "design": {"channel": "GaN", "host": "Si", "guest": "Sr", "share": 0.3, "nitrogen": 0}, "what": "one cell of amorphous Si₀.₇Sr₀.₃O₁.₇", "formula": "Sr12O68Si28", "method": "Quenched from the melt with the learned potential PET-MAD, which also gave the vibrations, and relaxed with its cell in r²SCAN (our DFT code). The gap with vibrations is from one snapshot, so its difference from the gap at rest is noisy. A gap is at Γ. It passes over one filled level for every 20 anions, and up to as many empty ones that are spread over fewer than ten atoms. The optical permittivity is from r²SCAN in VASP.", "check_against_measurements": {"summary": "Barriers for holes were compared with 18 photoemission values from three groups, mostly of simple oxides on GaN. A change of insulator within one group's values was 0.63 eV off, against 1.03 eV for predicting no change, but among the metal oxides alone it was hardly better than predicting no change. Barriers for electrons failed the same check (1.6 eV off, no better than no change), and oxynitrides, the interface's own dipole and the other properties are unchecked.", "properties": {"barrier for holes": {"bar": "missed, with an error in a change of 0.63 eV, where 0.5 was allowed and predicting no change gives 1.03", "least_change_taken_as_resolved": "0.65 eV"}}, "failed": {"barrier for electrons": "an error in a change of 1.63 eV, against a bar of 0.50 and 1.60 for predicting no change"}}, "known_limit": "Against 12 measured cases on GaN and SiC, ten of this method's conduction edges were within about 0.8 eV, as often high as low. MgO's was about 3 eV too low, and that of an oxide of Al and Ti 1.5 eV too high. So a change in the barrier for electrons between insulators was no better than predicting none.", "caveats": ["By our own rule, a cell is partly crystallised if its cations' strongest Bragg peak is over half a perfect crystal's. Glassy ones have 0.15 to 0.4 of it, and some lie between.", "The hybrid's gaps of these glasses can miss those of real films by about 2 eV either way. Silica's is 9.9 eV against a measured 8.9 (Afanas'ev and Stesmans, 2000), and MgO's barriers on GaN are 2.3 eV for holes and 0.1 for electrons, against a measured 1.2 and 2.8 (Supardan and colleagues, 2019)."], "quench_ps": 13.8, "partly_crystallised": false, "density_g_cm3": 2.958, "optical_permittivity_zz": 2.376, "gap_ev": {"r2scan": 4.622, "hse06": 5.647, "dielectric_dependent_pbe0": 8.04, "dielectric_dependent_pbe0_with_vibrations": 7.957}, "cations": {"Si": {"anions_around": 4.071, "median_bond_angstrom": 1.633}, "Sr": {"anions_around": 6.25, "median_bond_angstrom": 2.565}}, "largest_force_left_ev_angstrom": 0.04, "structure_from_learned_potential": {"lattice_angstrom": [[11.777, 0.0, 0.0], [0.0, 11.777, 0.0], [0.0, 0.0, 11.777]], "sites_fractional": [["Sr", 0.0993, 0.1103, 0.508], ["O", 0.0873, 0.8996, 0.3015], ["O", 0.8125, 0.0605, 0.5676], ["Si", 0.9075, 0.516, 0.3079], ["Si", 0.1141, 0.9141, 0.809], ["Sr", 0.1087, 0.5246, 0.907], ["O", 0.6595, 0.1196, 0.1273], ["Si", 0.3543, 0.6157, 0.9644], ["Si", 0.2899, 0.5417, 0.3712], ["O", 0.5805, 0.3912, 0.2488], ["Si", 0.7914, 0.9984, 0.4396], ["O", 0.6973, 0.4193, 0.0674], ["O", 0.5168, 0.2917, 0.8308], ["Si", 0.1929, 0.9884, 0.27], ["Si", 0.3982, 0.0412, 0.5845], ["Si", 0.4202, 0.2511, 0.7444], ["Sr", 0.6134, 0.8628, 0.7765], ["O", 0.8774, 0.0865, 0.1875], ["Si", 0.8318, 0.5731, 0.7731], ["O", 0.5618, 0.8194, 0.9705], ["O", 0.4593, 0.7883, 0.2247], ["O", 0.7538, 0.5573, 0.6637], ["O", 0.3135, 0.4922, 0.4987], ["Si", 0.2679, 0.011, 0.0145], ["O", 0.1702, 0.3063, 0.2271], ["O", 0.9295, 0.8828, 0.1611], ["Si", 0.0143, 0.1418, 0.7626], ["O", 0.0688, 0.0161, 0.7278], ["O", 0.5871, 0.5967, 0.3432], ["O", 0.3988, 0.9705, 0.9962], ["O", 0.9102, 0.499, 0.038], ["O", 0.24, 0.0955, 0.3506], ["O", 0.2659, 0.0333, 0.5905], ["O", 0.0059, 0.8468, 0.8586], ["Si", 0.8121, 0.8458, 0.097], ["O", 0.0781, 0.0757, 0.2201], ["O", 0.5685, 0.722, 0.6317], ["O", 0.1661, 0.5026, 0.332], ["O", 0.2635, 0.1483, 0.006], ["Si", 0.8069, 0.4249, 0.9799], ["O", 0.7584, 0.4981, 0.872], ["O", 0.4081, 0.3604, 0.6528], ["O", 0.4817, 0.5784, 0.9388], ["Sr", 0.3387, 0.3406, 0.1294], ["Si", 0.3649, 0.1558, 0.3703], ["O", 0.0418, 0.6734, 0.0295], ["O", 0.8286, 0.7054, 0.8228], ["Sr", 0.7199, 0.6781, 0.4852], ["O", 0.9792, 0.4017, 0.2752], ["Si", 0.9724, 0.9865, 0.2502], ["O", 0.6996, 0.8671, 0.1653], ["O", 0.8983, 0.5468, 0.4377], ["Si", 0.7545, 0.1366, 0.2222], ["O", 0.8479, 0.2991, 0.9595], ["O", 0.7344, 0.879, 0.4553], ["Sr", 0.1642, 0.7394, 0.1755], ["O", 0.1895, 0.9586, 0.9147], ["O", 0.3466, 0.7474, 0.019], ["O", 0.1844, 0.818, 0.7425], ["O", 0.2927, 0.2374, 0.8016], ["O", 0.0296, 0.2314, 0.6649], ["O", 0.8183, 0.7034, 0.0807], ["Si", 0.3927, 0.3783, 0.5169], ["O", 0.3974, 0.8285, 0.8229], ["O", 0.9199, 0.0007, 0.3832], ["O", 0.1774, 0.344, 0.9711], ["O", 0.7187, 0.0823, 0.3479], ["O", 0.2936, 0.6768, 0.3465], ["Si", 0.9327, 0.627, 0.0919], ["Si", 0.4618, 0.7888, 0.5804], ["Si", 0.1081, 0.3723, 0.3264], ["Sr", 0.5622, 0.5012, 0.7633], ["O", 0.4227, 0.1759, 0.2511], ["O", 0.4681, 0.9229, 0.6201], ["Si", 0.5259, 0.4787, 0.3421], ["Sr", 0.5426, 0.9862, 0.2381], ["O", 0.9616, 0.6174, 0.2277], ["Si", 0.7941, 0.0385, 0.7037], ["O", 0.2331, 0.9608, 0.1353], ["Si", 0.302, 0.7512, 0.758], ["O", 0.8796, 0.1157, 0.783], ["O", 0.6722, 0.0575, 0.7573], ["O", 0.0804, 0.1727, 0.8805], ["Si", 0.2051, 0.2299, 0.9069], ["Sr", 0.9653, 0.4131, 0.5839], ["O", 0.5171, 0.415, 0.4665], ["Si", 0.7094, 0.3901, 0.2028], ["O", 0.4489, 0.139, 0.6715], ["O", 0.7805, 0.4954, 0.2541], ["O", 0.8122, 0.8857, 0.9603], ["O", 0.4569, 0.7898, 0.4452], ["O", 0.9586, 0.5253, 0.7633], ["O", 0.392, 0.484, 0.2943], ["O", 0.277, 0.5411, 0.0448], ["Sr", 0.008, 0.2432, 0.1087], ["O", 0.8259, 0.9032, 0.7346], ["O", 0.2854, 0.6357, 0.8358], ["O", 0.4425, 0.0731, 0.4533], ["Si", 0.8719, 0.8339, 0.8466], ["Si", 0.431, 0.8406, 0.9598], ["Si", 0.3794, 0.789, 0.3323], ["O", 0.3418, 0.2708, 0.4494], ["O", 0.7764, 0.2752, 0.2325], ["O", 0.3481, 0.7257, 0.6323], ["Sr", 0.5997, 0.6811, 0.1294], ["O", 0.0898, 0.3185, 0.4487], ["O", 0.2958, 0.896, 0.3226], ["Sr", 0.6755, 0.1771, 0.9264]]}, "structure_after_r2scan": {"lattice_angstrom": [[12.161, 0.111, -0.367], [0.111, 11.722, 0.095], [-0.367, 0.095, 11.536]], "sites_fractional": [["Sr", 0.1084, 0.1182, 0.4934], ["O", 0.0891, 0.9118, 0.3233], ["O", 0.7955, 0.0576, 0.5621], ["Si", 0.9081, 0.517, 0.3223], ["Si", 0.1056, 0.9043, 0.7971], ["Sr", 0.1215, 0.5351, 0.9137], ["O", 0.6643, 0.1302, 0.1126], ["Si", 0.374, 0.6044, 0.953], ["Si", 0.3045, 0.5429, 0.3553], ["O", 0.5912, 0.3863, 0.2543], ["Si", 0.7871, 0.993, 0.4348], ["O", 0.7018, 0.4237, 0.0717], ["O", 0.505, 0.2951, 0.8453], ["Si", 0.1866, 0.9949, 0.2714], ["Si", 0.3939, 0.0417, 0.5978], ["Si", 0.4101, 0.2571, 0.7536], ["Sr", 0.6101, 0.8657, 0.793], ["O", 0.8751, 0.0831, 0.1847], ["Si", 0.8332, 0.5684, 0.776], ["O", 0.549, 0.8408, 0.9847], ["O", 0.4724, 0.8025, 0.2258], ["O", 0.7526, 0.5576, 0.6631], ["O", 0.3285, 0.4976, 0.4883], ["Si", 0.2485, 0.0082, 0.0125], ["O", 0.1675, 0.3142, 0.2262], ["O", 0.9371, 0.8801, 0.1726], ["Si", 0.0048, 0.1314, 0.7425], ["O", 0.0575, 0.0052, 0.7094], ["O", 0.5847, 0.5946, 0.3406], ["O", 0.3736, 0.9577, 0.0225], ["O", 0.9092, 0.4929, 0.0513], ["O", 0.2509, 0.0961, 0.3455], ["O", 0.2655, 0.0308, 0.5928], ["O", 0.004, 0.8382, 0.8497], ["Si", 0.8224, 0.8452, 0.0987], ["O", 0.0673, 0.0889, 0.2461], ["O", 0.5616, 0.7193, 0.6423], ["O", 0.1781, 0.5147, 0.3166], ["O", 0.2576, 0.1454, 0.9936], ["Si", 0.8067, 0.4233, 0.9875], ["O", 0.7612, 0.4962, 0.873], ["O", 0.4094, 0.3585, 0.6497], ["O", 0.5, 0.5905, 0.9241], ["Sr", 0.333, 0.327, 0.1253], ["Si", 0.3731, 0.1519, 0.3702], ["O", 0.0443, 0.6639, 0.0481], ["O", 0.8313, 0.7, 0.8279], ["Sr", 0.7151, 0.6775, 0.4895], ["O", 0.9855, 0.4073, 0.2914], ["Si", 0.9693, 0.9912, 0.2625], ["O", 0.7134, 0.8697, 0.1603], ["O", 0.9037, 0.5512, 0.4531], ["Si", 0.7575, 0.1375, 0.2151], ["O", 0.8439, 0.296, 0.9674], ["O", 0.7361, 0.8718, 0.4459], ["Sr", 0.1291, 0.7395, 0.2256], ["O", 0.1814, 0.9531, 0.9037], ["O", 0.3597, 0.7269, 0.0239], ["O", 0.1753, 0.8071, 0.7352], ["O", 0.2826, 0.259, 0.799], ["O", 0.0093, 0.2184, 0.6381], ["O", 0.825, 0.703, 0.0796], ["Si", 0.4009, 0.3785, 0.511], ["O", 0.3812, 0.8359, 0.8306], ["O", 0.9139, 0.9975, 0.3907], ["O", 0.1561, 0.3392, 0.9685], ["O", 0.7175, 0.0775, 0.3356], ["O", 0.3121, 0.6772, 0.3272], ["Si", 0.9341, 0.6213, 0.099], ["Si", 0.4579, 0.7914, 0.5856], ["Si", 0.1193, 0.3843, 0.3288], ["Sr", 0.5671, 0.5113, 0.751], ["O", 0.4283, 0.1642, 0.2501], ["O", 0.466, 0.9226, 0.6341], ["Si", 0.531, 0.4738, 0.3401], ["Sr", 0.5488, 0.9913, 0.2032], ["O", 0.9556, 0.6195, 0.2414], ["Si", 0.7864, 0.0341, 0.6997], ["O", 0.1903, 0.9766, 0.1281], ["Si", 0.2983, 0.7536, 0.7547], ["O", 0.8791, 0.1073, 0.7759], ["O", 0.6722, 0.0572, 0.755], ["O", 0.08, 0.1702, 0.8559], ["Si", 0.1941, 0.2336, 0.8961], ["Sr", 0.9882, 0.4167, 0.5913], ["O", 0.5233, 0.4129, 0.4695], ["Si", 0.7144, 0.39, 0.2099], ["O", 0.4354, 0.1357, 0.6952], ["O", 0.7832, 0.4934, 0.268], ["O", 0.8234, 0.8858, 0.959], ["O", 0.4517, 0.799, 0.4474], ["O", 0.9574, 0.5208, 0.7728], ["O", 0.3998, 0.4768, 0.2842], ["O", 0.3113, 0.5085, 0.0183], ["Sr", 0.0079, 0.2467, 0.1082], ["O", 0.8158, 0.8968, 0.7306], ["O", 0.293, 0.6328, 0.8278], ["O", 0.4417, 0.0755, 0.4706], ["Si", 0.8728, 0.8289, 0.8441], ["Si", 0.4192, 0.838, 0.9709], ["Si", 0.386, 0.7962, 0.3216], ["O", 0.3523, 0.2752, 0.4354], ["O", 0.783, 0.2735, 0.2389], ["O", 0.345, 0.7347, 0.6292], ["Sr", 0.6066, 0.6885, 0.133], ["O", 0.1218, 0.3374, 0.4588], ["O", 0.2887, 0.8906, 0.3015], ["Sr", 0.6744, 0.1886, 0.914]]}, "run_times": ["r²SCAN and HSE06 on the channel's crystal in our DFT code (4 atoms): 11 s on 16 vCPUs (Intel Xeon).", "melt, quench and vibrations of the glass with PET-MAD, 6 runs (108 atoms): 1,005 to 2,732 s each on 4 vCPUs (AMD EPYC, Intel Xeon).", "r²SCAN relaxation of the glass in our DFT code, 6 runs (108 atoms): 101 to 425 s each on 16 vCPUs (AMD EPYC, Intel Xeon).", "levels of the glass in our DFT code, once with HSE06 and twice with dielectric-dependent PBE0, 6 runs (108 atoms): 180 to 678 s each on 16 vCPUs (AMD EPYC, Intel Xeon).", "melt and quench of the insulator on the channel with PET-MAD, 10 runs (293 atoms): 996 to 2,122 s each on 16 vCPUs (AMD EPYC, Intel Xeon).", "r²SCAN relaxation of the stack in our DFT code, 10 runs (383 atoms): 360 to 861 s each on 16 vCPUs (AMD EPYC, Intel Xeon)."]}